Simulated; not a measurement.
{"formula": "YNi4As2", "space_group": "R-3m", "property": "orbital make-up of the electronic states", "method": {"name": "r²SCAN, with Löwdin's projections of the states", "program": "our DFT code", "known_error": "In our tests on 61 crystals, our DFT code and VASP agreed within 0.05 eV on a centre and 1 point on a share nine times in ten, but another choice of orbitals often changes a share by 10 to 60% of itself, and typically moves a centre by 0.1 eV, or by 0.3 for an early metal's d and 0.7 for a metal's p."}, "notes": ["Our DFT code projects the states on free atoms' orbitals, made orthogonal by Löwdin's method, and our own script averages over energy, so counts and shares are approximate.", "A shell's centre is the mean energy of the middle 80% of its filled states, over all its element's atoms, and its marks are the means around their 10% and 90% points. Its count includes its share of the bonds, so a formally empty shell has one too.", "Energies are from the Fermi level, and states are counted down to −12 eV, or −17 for Y 4d, As 4s and As 4p. A shell may have gaps between its marks, so its centre is a mean and needn't be a level. Weight in a distant band can pull a mark far out, and the centre too.", "Densities of states are of both spins, and are converged to about 5%, except beside narrow peaks and in dips. Those at the Fermi level are averaged over about 0.1 eV, so beside a steep edge they take in its tail.", "The rest of the states lies in shells that aren't named, such as most elements' outer s, or in no orbital, as between the atoms. Most metals' empty p shells aren't projected on, so their neighbours' counts and shares take in part of that weight.", "The d shell of Y is wide enough to take in part of the neighbours' states, so its weight in the filled states and at the Fermi level can be too high."], "structure": {"cell": {"a": 3.975, "c": 21.864}, "sites": [["Y", "3a", 0, 0, 0], ["Ni", "6c", 0, 0, 0.1426], ["Ni", "6c", 0, 0, 0.4375], ["As", "6c", 0, 0, 0.2494]], "relaxed_in": "r²SCAN", "starting_structure": "a calculated one from the Alexandria database"}, "values": {"filled_shells": {"Y 4d": {"electrons_per_atom": 2.3, "centre_eV": -3.14, "lower_mark_eV": null, "upper_mark_eV": -0.5}, "Ni 3d": {"electrons_per_atom": 8.9, "centre_eV": -1.97, "lower_mark_eV": -3.8, "upper_mark_eV": -0.7}, "As 4s": {"electrons_per_atom": 1.5, "centre_eV": -12.56, "lower_mark_eV": -13.2, "upper_mark_eV": -9.1}, "As 4p": {"electrons_per_atom": 3.9, "centre_eV": -4.82, "lower_mark_eV": -6.7, "upper_mark_eV": -1.7}}, "states_at_the_fermi_level_per_eV_per_atom": 0.54, "mean_states_per_eV_per_atom_in_ranges_from_the_fermi_level": {"−1.5 to 0 eV": 1.51, "−0.3 to 0 eV": 0.64, "0 to 0.3 eV": 0.57, "0 to 1.5 eV": 0.42}, "shares_at_the_fermi_level_percent": {"Ni 3d": 71, "As 4p": 13, "Y 4d": 9, "As 4s": 1, "the rest": 5}, "states_at_the_fermi_level_per_eV_per_atom_of_its_element": {"Y 4d": 0.36, "Ni 3d": 0.67, "As 4s": 0.024, "As 4p": 0.24}}, "ground_state": {"method": "r²SCAN", "program": "our DFT code", "energy_above_hull_meV_per_atom": 65, "magnetic_order": "none"}, "notes_on_the_results": {"notes": ["Part of Y 4d lies far down, among the s bands, which pull its lower mark down to −9.5 eV, so that isn't given as a value.", "Within 1.5 eV of the Fermi level the density of states, per eV and atom and averaged over about 0.1 eV, is highest (3.29) at −1.05 eV. It stays above half of that from −1.38 to −0.93 eV. Within 1.5 eV of the Fermi level it is lowest (0.22) at the upper end of that range.", "The remaining notes are on the crystal's structure and ground state.", "Another structure of this formula, one from the Materials Project in space group P4_2/mnm, lies 56 meV per atom below the crystal."]}, "run_times": {"this_property": ["Our DFT code, r²SCAN single point with density of states (7 atoms, 10×10×10 k-mesh, 19×19×19 k-mesh for the density of states): 40 s on 16 vCPUs (Intel Xeon)."]}}